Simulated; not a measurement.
{"formula": "Sr3OsN3", "space_group": "P6_3/m", "property": "Bader charges", "method": {"name": "r²SCAN, with Bader's analysis of the density", "program": "our DFT code", "known_error": "In our tests on over 100 crystals, our DFT code's and VASP's mean charges of an element differed by 0.01 e in the median, and by about 0.3 e at most, in perchlorates, where our DFT code's match a calculation with all the electrons."}, "notes": ["A Bader charge is not an oxidation state: in a salt it's usually smaller, and in an alloy it also counts how the atoms share the space.", "Our own script averages the atoms' charges, and gives any maximum of the density on a bond between two like atoms of a non-metal or metalloid to those atoms.", "The values leave out spin–orbit coupling.", "The remaining notes are on the crystal's structure and ground state.", "The magnetic orders were compared without spin–orbit coupling, which is strong on Os, and can change which is lowest.", "r²SCAN can choose the wrong magnetic order, or give one to a crystal that really has none."], "caution": "The crystal's structure or ground state is in some doubt; see the notes after the results.", "structure": {"cell": {"a": 7.769, "c": 5.315}, "sites": [["Sr", "6h", 0.3569, 0.0966, 0.25], ["Os", "2c", "1/3", "2/3", 0.25], ["N", "6h", 0.1072, 0.6897, 0.25]], "relaxed_in": "r²SCAN", "starting_structure": "a calculated one from the Materials Project"}, "values": {"mean_charges_e": {"Sr": 1.38, "Os": 0.68, "N": -1.53}, "mean_basin_volumes_Å3": {"Sr": 19.9, "Os": 22.5, "N": 17.2}, "electrons_outside_the_atoms_per_formula_unit": 0.23}, "ground_state": {"method": "r²SCAN", "program": "our DFT code", "energy_above_hull_meV_per_atom": 0, "magnetic_order": "antiferromagnetic"}, "notes_on_the_results": {"notes": ["The density has maxima away from the nuclei, whose 0.23 electrons per formula unit belong to no atom.", "The basins leave out 4% of the cell, where the density is under 0.001 electrons per bohr³ or belongs to no atom.", "The remaining notes are on the crystal's structure and ground state.", "Calculated moments can open a gap as narrow as this crystal's in one that is really a metal, as r²SCAN's do in TaSe₂, though a real gap may also be wider."]}, "run_times": {"this_property": ["Our DFT code, r²SCAN single point with Bader charges (14 atoms, 175 k-points, spin-polarised): 14 s on 16 vCPUs (AMD EPYC)."]}}